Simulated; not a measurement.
{"material": "amorphous SiO₂/largely crystalline HfO₂ with an oxide layer of 75% Ge and 25% Nb", "family": "dipole layers between amorphous silica and largely crystalline hafnia", "design": {"dopant": "Nb", "codopant": "Ge", "share": 75}, "added_cations_1e14_per_cm2": {"Ge": 5.44, "Nb": 1.81}, "method": "Learned potentials made this structure. NEP89 quenched the two films, and PET-MAD relaxed them, and then, with every mass set to 25 u, melted the middle of the stack at 5000 K, held it at 3200 K for 4.5 ps, cooled it to 1400 K in 9 ps and then to 100 K, and relaxed it. r²SCAN at 500 eV (PAW, Γ point, dipole correction) then relaxed it for up to 12 steps, towards 0.12 eV/Å. Atoms tagged 0 stayed where the potentials put them, and those tagged 2 moved as one body. The undoped stacks' and crystalline oxides' values were calculated beforehand in the DFT code, with the same PAW files. A threshold shift is the vacuum step of a blank, which is the same stack with a layer of HfO₂, less this stack's.", "check_against_measurements": "This method missed its check: for six elements, differences between mean shifts were 0.32 V off, where 0.25 was allowed and predicting no change gives 0.44. That supports a large change's direction, and not its size. The other quantities are unchecked. No measured shift was compared for Ge. No measured shift was compared for Nb.", "limits": "There is no silicon channel, gate metal or fixed charge, and the layer was put at the interface by hand. The potentials have no explicit long-range electrostatics. PET-MAD's energies favour large dipoles more than r²SCAN's do, so it probably exaggerates differences between layers. The slab's free faces can set its gap. The melt's height is fixed by an assumed volume for each oxide, which the added thickness mostly repeats.", "note": "This is one small glass. Its step scatters from glass to glass by 0.6 to 1.2 V, depending on the layer, so only the mean of many is a prediction. A state's shares are as the DFT code divides it among the atoms, and another division would give other shares.", "zero_of_the_shifts": "The blank only adds HfO₂ to HfO₂, which should shift nothing, yet its vacuum step lies 0.26 ± 0.05 V from that of the stack with no layer, for an unknown cause. So the zero of these shifts is unsure by about that much, and those from the blank were mostly more negative than the measured ones. This layer's mean shift is negative from the blank and positive from the stack with no layer, so the calculation doesn't show which way it moves a threshold.", "threshold_shift_of_all_cells_V": {"mean": -0.084, "standard_error": 0.078, "cells": 128, "mean_from_the_stack_with_no_layer": 0.18}, "r2SCAN": {"vacuum_step_hafnia_less_silica_eV": -1.891, "slab_gap_eV": 3.642, "highest_filled_state_shares": {"O": 0.94, "Si": 0.0, "Hf": 0.05, "Nb": 0.0, "Ge": 0.0}, "lowest_empty_state_shares": {"O": 0.43, "Si": 0.0, "Hf": 0.17, "Nb": 0.3, "Ge": 0.1}, "threshold_shift_V": 0.601, "largest_force_left_eV_per_angstrom": 0.119, "dopants": {"Ge": {"effective_coordination_number": 4.09, "oxygen_bond_angstrom": 1.769, "share_of_its_oxygens_on_Si": 0.42, "share_of_its_oxygens_on_Hf": 0.58}, "Nb": {"effective_coordination_number": 4.06, "oxygen_bond_angstrom": 1.891, "share_of_its_oxygens_on_Si": 0.0, "share_of_its_oxygens_on_Hf": 1.0}}, "Si_O_Si_bridges": 40, "oxygens_on_one_Si": 16, "O_O_bonds": 0}, "structure_from_the_learned_potentials": {"cell_angstrom": [10.5, 10.5, 30.0], "elements": "O Si O Si O O O Si Si Si Si O O O O O O O Si O O O O O O O O Si Si O O O Si Si Si Si O O O O O Si O Si Si O O Si O O O Si Si Si O O Si O O O O O O O O O O Si Si O O Si O O O Hf Hf O O O O Hf Hf O O Hf O O O Hf Hf O Hf O O O O O O Hf Hf Hf O Hf Hf O O O O O O O O O Hf Hf Hf O O O O Hf Hf O O O Hf O O Hf O Hf Hf O Hf O O O O Hf O O O O Nb O O Ge Ge O O O Ge Ge Nb Ge O O O O O O O O O O O Ge O", "tags": "0001110010001000011100110010001011000011000011100001111111001111101111101221112211222212211111211122221112111111111222212222221111212121221222221111111111111111111111111", "positions_angstrom": [[5.39, 8.342, 6.13], [2.246, 3.444, 6.213], [2.34, 6.485, 8.198], [0.769, 9.007, 11.425], [9.24, 5.398, 11.012], [0.322, 6.693, 15.01], [1.194, 2.421, 5.496], [0.856, 8.887, 6.712], [7.941, 4.648, 10.361], [4.861, 2.137, 6.828], [2.404, 6.354, 6.568], [0.125, 1.775, 7.821], [9.9, 9.251, 10.558], [1.341, 10.381, 6.274], [5.27, 7.155, 8.445], [6.27, 3.005, 6.84], [5.158, 4.375, 8.688], [3.532, 3.604, 10.571], [1.042, 1.459, 11.636], [8.689, 3.504, 14.071], [3.773, 2.955, 5.921], [7.704, 4.504, 8.724], [5.485, 0.051, 11.688], [3.336, 4.389, 13.225], [3.962, 6.274, 6.2], [1.108, 8.76, 8.309], [1.953, 8.214, 10.606], [6.443, 4.4, 7.693], [5.823, 9.786, 6.743], [7.312, 9.922, 6.154], [7.782, 0.37, 10.57], [1.628, 7.661, 5.973], [7.538, 4.508, 14.68], [6.573, 1.158, 11.302], [0.986, 2.712, 8.801], [5.941, 8.342, 9.301], [6.418, 5.698, 6.701], [5.719, 9.681, 8.372], [4.636, 8.907, 13.395], [0.471, 8.124, 12.754], [4.353, 1.982, 8.379], [0.433, 1.247, 6.317], [5.031, 0.62, 6.27], [8.786, 10.09, 6.707], [0.362, 8.142, 14.346], [5.043, 8.296, 10.646], [6.965, 8.218, 12.319], [1.553, 7.498, 9.211], [9.752, 8.802, 6.444], [9.444, 0.815, 5.855], [1.853, 4.984, 5.878], [2.623, 3.847, 11.902], [0.226, 5.178, 10.428], [5.499, 8.978, 12.054], [1.385, 10.414, 11.902], [2.052, 2.43, 12.414], [2.756, 9.746, 15.981], [5.806, 2.321, 10.461], [0.121, 3.906, 9.448], [8.699, 10.322, 8.322], [7.546, 8.352, 9.611], [6.75, 5.51, 11.07], [10.069, 1.723, 12.247], [0.335, 6.549, 9.62], [1.332, 1.748, 10.054], [2.088, 3.343, 7.812], [1.421, 4.884, 11.485], [8.522, 9.672, 9.79], [4.681, 3.066, 9.563], [8.177, 3.181, 10.991], [5.152, 6.37, 13.085], [5.295, 6.881, 6.843], [7.194, 9.839, 14.585], [7.727, 0.597, 24.5], [7.399, 9.347, 22.687], [4.883, 6.011, 20.28], [10.389, 6.266, 16.942], [0.784, 7.556, 20.78], [10.168, 0.602, 24.449], [4.87, 9.353, 22.49], [8.449, 2.487, 17.648], [2.17, 7.77, 19.303], [1.036, 4.097, 22.976], [2.476, 4.096, 24.502], [4.917, 7.601, 24.449], [8.872, 5.847, 24.076], [0.007, 4.26, 16.432], [7.727, 4.097, 24.504], [2.149, 2.347, 22.688], [9.601, 9.418, 20.539], [7.482, 4.258, 18.309], [9.049, 7.788, 16.852], [5.014, 6.799, 16.954], [5.682, 0.635, 20.924], [2.477, 0.596, 24.502], [1.488, 9.096, 15.146], [1.766, 2.957, 18.12], [1.088, 7.807, 17.477], [7.399, 2.348, 22.688], [3.621, 5.846, 24.077], [3.622, 9.345, 24.075], [6.286, 4.098, 22.977], [7.527, 4.687, 16.29], [9.904, 5.916, 20.332], [0.005, 9.576, 16.873], [2.149, 9.347, 22.687], [3.592, 4.348, 19.925], [6.051, 7.66, 20.784], [8.831, 7.594, 20.355], [5.948, 0.818, 16.417], [0.86, 4.166, 20.835], [5.967, 4.244, 20.856], [0.101, 9.727, 18.868], [1.984, 10.363, 17.269], [4.958, 2.5, 20.393], [1.035, 0.597, 22.976], [8.873, 2.347, 24.077], [10.168, 4.102, 24.446], [10.122, 2.354, 22.492], [3.537, 7.479, 20.794], [7.727, 7.597, 24.501], [1.036, 7.597, 22.974], [8.872, 9.347, 24.076], [2.476, 7.595, 24.5], [10.12, 9.356, 22.49], [10.12, 5.856, 22.49], [4.885, 9.293, 20.401], [0.049, 1.166, 16.338], [8.537, 0.695, 20.597], [5.282, 9.691, 15.078], [2.149, 5.846, 22.687], [1.755, 0.769, 19.229], [6.286, 7.597, 22.976], [3.213, 1.747, 20.005], [6.286, 0.596, 22.975], [6.042, 9.887, 18.744], [7.399, 5.846, 22.69], [10.168, 7.602, 24.446], [3.04, 9.601, 19.508], [3.622, 2.346, 24.078], [4.871, 2.353, 22.493], [4.917, 4.101, 24.448], [4.917, 0.598, 24.448], [4.87, 5.856, 22.492], [6.918, 0.772, 17.876], [3.769, 6.798, 18.478], [6.386, 8.069, 16.163], [8.002, 8.845, 15.773], [4.684, 5.021, 14.06], [0.823, 0.363, 20.955], [9.628, 9.102, 14.872], [6.071, 3.958, 14.189], [1.936, 4.161, 19.418], [9.377, 2.254, 20.685], [10.341, 2.663, 17.311], [8.605, 2.57, 12.593], [9.069, 5.5, 18.478], [3.896, 8.59, 16.324], [7.785, 5.958, 13.902], [8.402, 10.176, 17.088], [3.596, 0.314, 15.168], [4.294, 5.551, 15.671], [7.161, 1.625, 12.748], [6.221, 2.468, 18.758], [10.45, 2.027, 19.277], [1.13, 5.705, 18.859], [8.661, 3.824, 20.333], [6.804, 6.496, 12.534], [6.019, 5.68, 18.432]]}, "structure_after_r2SCAN": {"cell_angstrom": [10.5, 10.5, 30.0], "elements": "O Si O Si O O O Si Si Si Si O O O O O O O Si O O O O O O O O Si Si O O O Si Si Si Si O O O O O Si O Si Si O O Si O O O Si Si Si O O Si O O O O O O O O O O Si Si O O Si O O O Hf Hf O O O O Hf Hf O O Hf O O O Hf Hf O Hf O O O O O O Hf Hf Hf O Hf Hf O O O O O O O O O Hf Hf Hf O O O O Hf Hf O O O Hf O O Hf O Hf Hf O Hf O O O O Hf O O O O Nb O O Ge Ge O O O Ge Ge Nb Ge O O O O O O O O O O O Ge O", "tags": "0001110010001000011100110010001011000011000011100001111111001111101111101221112211222212211111211122221112111111111222212222221111212121221222221111111111111111111111111", "positions_angstrom": [[5.39, 8.342, 6.13], [2.246, 3.444, 6.213], [2.34, 6.485, 8.198], [0.726, 9.026, 11.398], [9.233, 5.408, 11.006], [0.148, 6.791, 14.969], [1.194, 2.421, 5.496], [0.856, 8.887, 6.712], [7.932, 4.676, 10.348], [4.861, 2.137, 6.828], [2.404, 6.354, 6.568], [0.125, 1.775, 7.821], [9.867, 9.282, 10.534], [1.341, 10.381, 6.274], [5.27, 7.155, 8.445], [6.27, 3.005, 6.84], [5.158, 4.375, 8.688], [3.506, 3.609, 10.568], [1.007, 1.468, 11.623], [8.592, 3.52, 14.057], [3.773, 2.955, 5.921], [7.704, 4.504, 8.724], [5.404, 0.066, 11.765], [3.245, 4.364, 13.25], [3.962, 6.274, 6.2], [1.108, 8.76, 8.309], [1.924, 8.221, 10.612], [6.443, 4.4, 7.693], [5.823, 9.786, 6.743], [7.312, 9.922, 6.154], [7.683, 0.333, 10.552], [1.628, 7.661, 5.973], [7.429, 4.526, 14.633], [6.508, 1.137, 11.318], [0.986, 2.712, 8.801], [5.941, 8.342, 9.301], [6.418, 5.698, 6.701], [5.719, 9.681, 8.372], [4.505, 8.861, 13.364], [0.361, 8.152, 12.711], [4.353, 1.982, 8.379], [0.433, 1.247, 6.317], [5.031, 0.62, 6.27], [8.786, 10.09, 6.707], [0.191, 8.229, 14.29], [5.009, 8.332, 10.621], [6.881, 8.227, 12.326], [1.553, 7.498, 9.211], [9.752, 8.802, 6.444], [9.444, 0.815, 5.855], [1.853, 4.984, 5.878], [2.582, 3.848, 11.892], [0.214, 5.187, 10.416], [5.416, 8.978, 12.055], [1.334, 10.423, 11.902], [2.005, 2.437, 12.41], [2.565, 9.872, 15.895], [5.757, 2.313, 10.487], [0.121, 3.906, 9.448], [8.699, 10.322, 8.322], [7.541, 8.326, 9.606], [6.734, 5.559, 11.001], [10.024, 1.755, 12.206], [0.324, 6.553, 9.601], [1.331, 1.744, 10.048], [2.088, 3.343, 7.812], [1.404, 4.906, 11.475], [8.482, 9.672, 9.777], [4.664, 3.07, 9.564], [8.126, 3.212, 10.99], [5.044, 6.322, 12.946], [5.295, 6.881, 6.843], [7.004, 9.912, 14.504], [7.395, 0.754, 24.415], [7.066, 9.504, 22.602], [4.609, 6.159, 20.185], [10.175, 6.384, 16.88], [0.482, 7.745, 20.688], [9.835, 0.759, 24.364], [4.538, 9.511, 22.405], [8.213, 2.575, 17.596], [1.924, 7.936, 19.23], [0.704, 4.254, 22.89], [2.144, 4.253, 24.417], [4.585, 7.759, 24.364], [8.54, 6.004, 23.99], [-0.225, 4.379, 16.343], [7.394, 4.254, 24.419], [1.817, 2.504, 22.603], [9.356, 9.552, 20.427], [7.247, 4.36, 18.249], [8.828, 7.876, 16.776], [4.819, 6.93, 16.892], [5.394, 0.794, 20.842], [2.144, 0.753, 24.416], [1.296, 9.213, 15.077], [1.514, 3.1, 18.038], [0.868, 7.935, 17.396], [7.067, 2.506, 22.603], [3.289, 6.004, 23.992], [3.29, 9.503, 23.99], [5.954, 4.256, 22.892], [7.378, 4.755, 16.235], [9.638, 6.097, 20.248], [-0.191, 9.711, 16.778], [1.816, 9.504, 22.602], [3.319, 4.497, 19.827], [5.759, 7.808, 20.708], [8.546, 7.75, 20.228], [5.754, 0.919, 16.338], [0.565, 4.315, 20.754], [5.67, 4.395, 20.782], [-0.111, 9.863, 18.77], [1.796, 10.498, 17.178], [4.685, 2.655, 20.296], [0.703, 0.754, 22.891], [8.54, 2.505, 23.992], [9.835, 4.26, 24.361], [9.789, 2.512, 22.406], [3.233, 7.598, 20.726], [7.395, 7.754, 24.416], [0.704, 7.755, 22.888], [8.54, 9.504, 23.991], [2.144, 7.753, 24.415], [9.788, 9.514, 22.405], [9.788, 6.013, 22.405], [4.629, 9.454, 20.305], [-0.15, 1.285, 16.277], [8.272, 0.824, 20.473], [5.096, 9.783, 14.998], [1.817, 6.003, 22.602], [1.504, 0.92, 19.144], [5.954, 7.754, 22.891], [2.921, 1.922, 19.951], [5.953, 0.754, 22.89], [5.823, 10.029, 18.683], [7.067, 6.004, 22.604], [9.835, 7.76, 24.361], [2.788, 9.766, 19.448], [3.289, 2.504, 23.992], [4.539, 2.51, 22.408], [4.584, 4.258, 24.363], [4.585, 0.756, 24.363], [4.538, 6.013, 22.407], [6.718, 0.908, 17.796], [3.561, 6.993, 18.41], [6.188, 8.186, 16.126], [7.807, 8.946, 15.71], [4.596, 5.047, 14.023], [0.538, 0.516, 20.867], [9.441, 9.182, 14.791], [5.966, 3.963, 14.149], [1.657, 4.293, 19.349], [9.101, 2.383, 20.581], [10.105, 2.796, 17.226], [8.556, 2.585, 12.575], [8.849, 5.605, 18.419], [3.696, 8.712, 16.252], [7.674, 5.969, 13.858], [8.189, 10.284, 17.0], [3.409, 0.406, 15.043], [4.197, 5.644, 15.606], [7.142, 1.61, 12.737], [5.952, 2.6, 18.666], [10.211, 2.197, 19.208], [0.91, 5.859, 18.799], [8.343, 3.925, 20.237], [6.715, 6.503, 12.481], [5.798, 5.807, 18.36]]}, "run_times": ["melt and quench of 2 cells with the learned potential PET-MAD, 64 runs (169 atoms): 3,325 to 6,371 s each on 4 vCPUs (AMD EPYC, Intel Xeon).", "r²SCAN relaxation, 128 runs (169 atoms): 109 to 1,990 s each on 16 vCPUs (AMD EPYC, Intel Xeon).", "HSE06 single point, 4 runs (169 atoms): 419 to 728 s each on 16 vCPUs (AMD EPYC, Intel Xeon)."]}